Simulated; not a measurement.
{"formula": "GdYbV2O8", "space_group": "I-4m2", "property": "Bader charges", "method": {"name": "r²SCAN, with Bader's analysis of the density", "program": "our DFT code", "known_error": "In our tests on over 100 crystals, our DFT code's and VASP's mean charges of an element differed by 0.01 e in the median, and by about 0.3 e at most, in perchlorates, where our DFT code's match a calculation with all the electrons."}, "notes": ["A Bader charge is not an oxidation state: in a salt it's usually smaller, and in an alloy it also counts how the atoms share the space.", "Our own script averages the atoms' charges, and gives any maximum of the density on a bond between two like atoms of a non-metal or metalloid to those atoms.", "The values leave out spin–orbit coupling.", "The remaining notes are on the crystal's structure and ground state.", "r²SCAN binds trivalent Yb too weakly, by about 0.6 eV for each Yb atom beyond its usual error, and divalent YbCl₂ by 0.4, in our tests against measurement. It also puts Yb's filled 4f levels too high, which narrows the gap of a compound of divalent Yb or closes it.", "Beside the open 4f shell of trivalent Ce, Eu or Yb, the gap in r²SCAN usually opens at the 4f levels, and was 4 to 8 times too narrow in our tests on five oxides.", "With spin–orbit coupling a gap in r²SCAN is usually too narrow, so it needn't be nearer the real one than the gap without.", "r²SCAN can choose the wrong magnetic order, or give one to a crystal that really has none."], "caution": "Some of these results are doubtful; see the notes after them.", "values": {"mean_charges_e": null}, "structure": {"cell": {"a": 7.134, "c": 6.282}, "sites": [["Gd", "2a", 0, 0, 0], ["Yb", "2c", 0, 0.5, 0.25], ["V", "2b", 0, 0, 0.5], ["V", "2d", 0, 0.5, 0.75], ["O", "8i", 0.1862, 0, 0.6712], ["O", "8i", 0.3182, 0, 0.074]], "relaxed_in": "r²SCAN", "starting_structure": "a guess, made by putting other elements into another crystal's structure, and relaxing or resizing it with learned potentials"}, "ground_state": {"method": "r²SCAN", "program": "our DFT code", "energy_above_hull_meV_per_atom": 3, "magnetic_order": "antiferromagnetic"}, "notes_on_the_results": {"notes": ["A run for this analysis departs from the ground state's: a moment differs by 1.92 μB. So one of the two isn't converged, or they are in different states. For that reason its figures, which follow, don't count as the crystal's values.", "Bader charges, in e, as each element's mean: Gd +2.24, Yb +2.27, V +2.27 and O −1.13.", "The atoms' regions have mean volumes, in Å³, of: Gd 13.7, Yb 12.0, V 7.4 and O 14.9."]}, "run_times": {"this_property": ["Our DFT code, r²SCAN single point with Bader charges (24 atoms, 128 k-points, spin-polarised): 24 min on 16 vCPUs (Intel Xeon)."]}}